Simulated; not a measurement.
{"material": "amorphous SiO₂/largely crystalline HfO₂ with an oxide layer of 75% Ge and 25% Ti", "family": "dipole layers between amorphous silica and largely crystalline hafnia", "design": {"dopant": "Ge", "codopant": "Ti", "share": 25}, "added_cations_1e14_per_cm2": {"Ge": 5.44, "Ti": 1.81}, "method": "Learned potentials made this structure. NEP89 quenched the two films, and PET-MAD relaxed them, and then, with every mass set to 25 u, melted the middle of the stack at 5000 K, held it at 3200 K for 4.5 ps, cooled it to 1400 K in 9 ps and then to 100 K, and relaxed it. r²SCAN at 500 eV (PAW, Γ point, dipole correction) then relaxed it for up to 12 steps, towards 0.12 eV/Å. Atoms tagged 0 stayed where the potentials put them, and those tagged 2 moved as one body. The undoped stacks' and crystalline oxides' values were calculated beforehand in the DFT code, with the same PAW files. A threshold shift is the vacuum step of a blank, which is the same stack with a layer of HfO₂, less this stack's.", "check_against_measurements": "This method missed its check: for six elements, differences between mean shifts were 0.32 V off, where 0.25 was allowed and predicting no change gives 0.44. That supports a large change's direction, and not its size. The other quantities are unchecked. No measured shift was compared for Ge. Measured with Ti alone, in other stacks: about +0.25 V for 1 nm of its oxide (Maeng et al., Applied Physics Letters 96, 082905, 2010).", "limits": "There is no silicon channel, gate metal or fixed charge, and the layer was put at the interface by hand. The potentials have no explicit long-range electrostatics. PET-MAD's energies favour large dipoles more than r²SCAN's do, so it probably exaggerates differences between layers. The slab's free faces can set its gap. The melt's height is fixed by an assumed volume for each oxide, which the added thickness mostly repeats.", "note": "This is one small glass. Its step scatters from glass to glass by 0.6 to 1.2 V, depending on the layer, so only the mean of many is a prediction. A state's shares are as the DFT code divides it among the atoms, and another division would give other shares.", "zero_of_the_shifts": "The blank only adds HfO₂ to HfO₂, which should shift nothing, yet its vacuum step lies 0.26 ± 0.05 V from that of the stack with no layer, for an unknown cause. So the zero of these shifts is unsure by about that much, and those from the blank were mostly more negative than the measured ones. This layer's mean shift is negative from the blank and positive from the stack with no layer, so the calculation doesn't show which way it moves a threshold.", "threshold_shift_of_all_cells_V": {"mean": -0.03, "standard_error": 0.064, "cells": 124, "mean_from_the_stack_with_no_layer": 0.237}, "r2SCAN": {"vacuum_step_hafnia_less_silica_eV": 0.05, "slab_gap_eV": 2.731, "highest_filled_state_shares": {"O": 0.95, "Si": 0.0, "Hf": 0.05, "Ge": 0.0, "Ti": 0.0}, "lowest_empty_state_shares": {"O": 0.22, "Si": 0.01, "Hf": 0.02, "Ge": 0.01, "Ti": 0.74}, "threshold_shift_V": -0.824, "largest_force_left_eV_per_angstrom": 0.096, "dopants": {"Ge": {"effective_coordination_number": 3.99, "oxygen_bond_angstrom": 1.756, "share_of_its_oxygens_on_Si": 0.13, "share_of_its_oxygens_on_Hf": 0.78}, "Ti": {"effective_coordination_number": 4.25, "oxygen_bond_angstrom": 1.861, "share_of_its_oxygens_on_Si": 0.44, "share_of_its_oxygens_on_Hf": 0.56}}, "Si_O_Si_bridges": 42, "oxygens_on_one_Si": 12, "O_O_bonds": 0}, "structure_from_the_learned_potentials": {"cell_angstrom": [10.5, 10.5, 29.0], "elements": "O O O O O O Si O O O O Si O Si O O O O O O Si Si O O O Si O O Si Si O O Si O O O Si Si O O O Si O Si O Si O O O O O Si Si Si O O Si Si O Si O Si O Si O O O Si O O O Si O O O Hf O O O Hf Hf Hf O O O Hf Hf O O O O O O O O O O O Hf O O Hf O Hf O Hf O O Hf Hf O O Hf O O Hf Hf Hf O O O O O Hf Hf Hf O O O O O O Hf O O O Hf Hf O O Hf Hf O O O Ge O O O O O O Ti O Ge Ge O O Ge O Ge O O O Ge Ti O O", "tags": "100011010110110101000100011010111101001101001011100110001101101100100010121122221211212212122221111112212112212121122112222121111212211211122212111111111111111111111111", "positions_angstrom": [[10.032, 4.908, 12.508], [0.661, 9.747, 8.187], [6.392, 0.08, 5.922], [7.056, 6.276, 7.812], [6.015, 0.583, 17.956], [6.645, 4.434, 9.783], [3.548, 4.322, 8.434], [0.711, 6.909, 20.092], [1.014, 5.761, 5.564], [2.109, 8.937, 10.415], [4.737, 8.832, 9.911], [2.032, 4.522, 5.863], [9.741, 8.635, 15.276], [6.342, 9.0, 9.853], [0.21, 8.219, 6.069], [8.547, 1.856, 9.396], [8.786, 9.761, 6.912], [3.509, 5.261, 9.818], [6.623, 9.384, 8.336], [3.448, 2.837, 9.081], [7.683, 5.137, 8.743], [3.484, 9.772, 10.249], [4.848, 4.446, 7.465], [6.923, 8.059, 5.987], [3.56, 4.6, 5.211], [10.208, 6.393, 9.531], [4.78, 4.044, 11.69], [0.083, 6.417, 7.976], [0.651, 9.297, 9.774], [8.781, 2.547, 7.936], [6.956, 7.744, 10.652], [2.135, 4.037, 11.847], [8.452, 9.079, 14.398], [3.393, 6.032, 12.668], [0.452, 0.403, 5.809], [0.151, 2.668, 11.192], [10.4, 6.648, 6.366], [6.131, 1.59, 6.49], [0.638, 5.263, 10.221], [6.692, 4.815, 15.815], [1.228, 3.154, 5.414], [0.577, 4.22, 11.471], [7.602, 1.926, 7.049], [0.953, 1.858, 6.375], [10.31, 7.934, 10.038], [5.069, 4.354, 5.858], [8.711, 5.866, 9.753], [7.08, 10.244, 10.595], [8.645, 1.273, 11.93], [2.431, 1.623, 6.985], [10.278, 2.245, 7.429], [10.341, 1.183, 11.747], [7.643, 1.226, 10.574], [3.51, 1.493, 8.177], [5.62, 2.829, 5.538], [5.017, 1.381, 7.643], [3.16, 6.058, 14.318], [6.236, 3.68, 11.164], [8.871, 6.285, 5.879], [3.441, 4.915, 11.455], [0.04, 0.049, 10.615], [7.275, 6.494, 6.22], [6.308, 2.092, 10.793], [6.959, 7.723, 12.298], [2.263, 4.556, 7.475], [8.531, 4.134, 7.805], [5.575, 8.533, 12.72], [10.399, 9.663, 6.742], [6.222, 5.468, 5.466], [3.064, 0.186, 8.986], [8.267, 8.566, 12.878], [7.186, 9.444, 6.801], [4.05, 6.846, 20.16], [4.098, 10.336, 23.776], [6.004, 7.308, 17.702], [10.213, 9.574, 17.136], [9.334, 2.689, 21.775], [7.594, 7.896, 23.731], [7.6, 10.338, 23.779], [5.845, 3.937, 23.359], [5.479, 3.427, 19.835], [7.597, 1.278, 22.254], [2.958, 7.563, 17.618], [8.045, 1.328, 19.882], [4.095, 2.643, 23.726], [6.418, 0.016, 15.968], [4.1, 6.523, 22.253], [9.347, 0.159, 21.965], [8.318, 0.206, 14.5], [4.094, 5.086, 23.784], [4.704, 9.657, 16.189], [2.34, 2.683, 21.774], [0.6, 5.082, 23.789], [9.342, 7.937, 21.773], [5.849, 0.16, 21.962], [0.128, 4.346, 19.674], [8.185, 10.337, 17.124], [7.128, 8.586, 15.264], [8.98, 3.189, 19.549], [7.602, 6.8, 20.089], [8.465, 3.198, 17.623], [5.85, 9.188, 23.351], [5.843, 2.686, 21.771], [1.961, 3.637, 19.767], [7.595, 5.087, 23.788], [9.395, 7.235, 19.267], [2.021, 2.126, 15.249], [0.59, 2.64, 23.729], [9.344, 3.937, 23.363], [5.786, 7.75, 19.617], [5.849, 5.407, 21.969], [4.138, 9.272, 19.466], [7.597, 6.526, 22.259], [3.807, 4.327, 20.035], [4.306, 7.012, 14.967], [2.351, 9.185, 23.352], [0.601, 6.52, 22.256], [7.59, 1.978, 13.775], [5.811, 0.624, 13.812], [2.356, 7.932, 21.767], [7.59, 2.644, 23.732], [4.104, 7.893, 23.724], [9.348, 5.41, 21.976], [2.426, 7.935, 19.48], [4.097, 1.274, 22.251], [10.477, 6.528, 15.89], [1.327, 9.591, 18.93], [9.207, 9.191, 18.974], [1.007, 1.761, 19.926], [0.605, 7.891, 23.723], [1.802, 6.922, 14.828], [2.348, 5.405, 21.966], [9.348, 9.189, 23.356], [8.69, 6.488, 17.406], [7.102, 6.208, 12.786], [0.598, 10.332, 23.782], [7.091, 6.688, 16.246], [3.21, 8.423, 15.919], [3.116, 0.866, 17.846], [2.345, 0.157, 21.963], [0.596, 1.272, 22.256], [2.346, 3.936, 23.359], [0.557, 4.678, 16.047], [5.85, 7.935, 21.767], [0.562, 0.765, 13.128], [4.492, 0.343, 18.815], [8.767, 3.374, 14.368], [0.31, 7.652, 17.52], [3.232, 9.932, 13.974], [0.195, 0.995, 17.447], [6.707, 2.071, 15.638], [6.712, 9.463, 19.804], [8.468, 4.968, 13.457], [1.495, 9.787, 15.839], [4.717, 10.039, 13.006], [1.514, 0.784, 18.553], [3.945, 0.143, 11.539], [8.819, 6.211, 14.775], [6.948, 3.408, 16.81], [4.425, 1.571, 20.077], [7.756, 10.418, 18.875], [3.126, 4.581, 15.02], [2.266, 3.466, 17.803], [7.227, 3.651, 12.463], [2.0, 3.706, 16.093], [1.791, 0.516, 14.528], [5.602, 3.325, 17.887], [7.382, 4.1, 20.039]]}, "structure_after_r2SCAN": {"cell_angstrom": [10.5, 10.5, 29.0], "elements": "O O O O O O Si O O O O Si O Si O O O O O O Si Si O O O Si O O Si Si O O Si O O O Si Si O O O Si O Si O Si O O O O O Si Si Si O O Si Si O Si O Si O Si O O O Si O O O Si O O O Hf O O O Hf Hf Hf O O O Hf Hf O O O O O O O O O O O Hf O O Hf O Hf O Hf O O Hf Hf O O Hf O O Hf Hf Hf O O O O O Hf Hf Hf O O O O O O Hf O O O Hf Hf O O Hf Hf O O O Ge O O O O O O Ti O Ge Ge O O Ge O Ge O O O Ge Ti O O", "tags": "100011010110110101000100011010111101001101001011100110001101101100100010121122221211212212122221111112212112212121122112222121111212211211122212111111111111111111111111", "positions_angstrom": [[10.091, 5.004, 12.469], [0.661, 9.747, 8.187], [6.392, 0.08, 5.922], [7.056, 6.276, 7.812], [6.208, 0.988, 17.73], [6.616, 4.458, 9.748], [3.548, 4.322, 8.434], [0.961, 7.294, 19.905], [1.014, 5.761, 5.564], [2.121, 8.942, 10.419], [4.738, 8.785, 9.892], [2.032, 4.522, 5.863], [9.935, 8.894, 15.131], [6.34, 9.012, 9.852], [0.21, 8.219, 6.069], [8.534, 1.861, 9.378], [8.786, 9.761, 6.912], [3.536, 5.289, 9.774], [6.623, 9.384, 8.336], [3.448, 2.837, 9.081], [7.683, 5.137, 8.743], [3.505, 9.76, 10.227], [4.848, 4.446, 7.465], [6.923, 8.059, 5.987], [3.56, 4.6, 5.211], [10.212, 6.416, 9.531], [4.812, 4.143, 11.7], [0.083, 6.417, 7.976], [0.667, 9.309, 9.773], [8.781, 2.547, 7.936], [7.04, 7.796, 10.628], [2.18, 4.101, 11.835], [8.615, 9.275, 14.281], [3.407, 6.212, 12.507], [0.452, 0.403, 5.809], [0.176, 2.756, 11.101], [10.4, 6.648, 6.366], [6.131, 1.59, 6.49], [0.693, 5.321, 10.192], [7.015, 5.022, 15.485], [1.228, 3.154, 5.414], [0.621, 4.292, 11.451], [7.602, 1.926, 7.049], [0.953, 1.858, 6.375], [10.299, 7.961, 10.03], [5.069, 4.354, 5.858], [8.727, 5.849, 9.751], [7.009, 10.308, 10.574], [8.7, 1.319, 11.851], [2.431, 1.623, 6.985], [10.278, 2.245, 7.429], [10.388, 1.266, 11.657], [7.632, 1.264, 10.566], [3.51, 1.493, 8.177], [5.62, 2.829, 5.538], [5.017, 1.381, 7.643], [3.253, 6.296, 14.161], [6.263, 3.766, 11.172], [8.871, 6.285, 5.879], [3.469, 4.996, 11.417], [0.08, 0.103, 10.558], [7.275, 6.494, 6.22], [6.338, 2.164, 10.862], [7.076, 7.851, 12.276], [2.263, 4.556, 7.475], [8.531, 4.134, 7.805], [5.697, 8.682, 12.653], [10.399, 9.663, 6.742], [6.222, 5.468, 5.466], [3.064, 0.186, 8.986], [8.395, 8.723, 12.775], [7.186, 9.444, 6.801], [4.268, 7.249, 19.953], [4.334, 10.767, 23.55], [6.153, 7.468, 17.532], [10.422, 9.909, 16.985], [9.571, 3.12, 21.548], [7.83, 8.327, 23.504], [7.836, 10.77, 23.552], [6.082, 4.368, 23.132], [5.692, 3.825, 19.593], [7.833, 1.71, 22.027], [3.104, 7.811, 17.444], [8.269, 1.712, 19.688], [4.332, 3.074, 23.499], [6.588, 0.245, 15.844], [4.337, 6.954, 22.026], [9.584, 0.59, 21.738], [8.441, 0.393, 14.372], [4.331, 5.518, 23.558], [4.897, 9.853, 16.083], [2.577, 3.114, 21.547], [0.837, 5.514, 23.562], [9.578, 8.368, 21.547], [6.086, 0.591, 21.735], [0.326, 4.772, 19.393], [8.384, 10.624, 16.957], [7.312, 8.782, 15.169], [9.2, 3.57, 19.303], [7.813, 7.212, 19.882], [8.652, 3.425, 17.387], [6.086, 9.619, 23.124], [6.079, 3.118, 21.544], [2.163, 4.048, 19.559], [7.832, 5.519, 23.562], [9.635, 7.58, 19.112], [2.148, 2.375, 15.048], [0.827, 3.072, 23.503], [9.58, 4.369, 23.137], [6.0, 8.121, 19.404], [6.085, 5.838, 21.742], [4.343, 9.653, 19.216], [7.833, 6.958, 22.032], [4.019, 4.727, 19.75], [4.421, 7.237, 14.768], [2.587, 9.616, 23.125], [0.837, 6.952, 22.03], [7.706, 2.151, 13.648], [5.941, 0.801, 13.673], [2.593, 8.363, 21.54], [7.826, 3.076, 23.505], [4.34, 8.325, 23.498], [9.585, 5.842, 21.75], [2.645, 8.34, 19.288], [4.333, 1.705, 22.025], [10.648, 6.803, 15.786], [1.54, 9.99, 18.682], [9.443, 9.555, 18.841], [1.218, 2.158, 19.703], [0.842, 8.322, 23.497], [1.922, 7.173, 14.676], [2.585, 5.836, 21.74], [9.584, 9.621, 23.13], [8.881, 6.759, 17.252], [7.177, 6.364, 12.832], [0.835, 10.763, 23.556], [7.284, 6.901, 16.106], [3.386, 8.663, 15.758], [3.329, 1.232, 17.596], [2.582, 0.588, 21.736], [0.832, 1.704, 22.029], [2.583, 4.368, 23.132], [0.692, 4.931, 15.885], [6.086, 8.367, 21.54], [0.644, 0.898, 13.027], [4.697, 0.734, 18.584], [8.929, 3.479, 14.284], [0.471, 7.978, 17.394], [3.379, 10.128, 13.871], [0.386, 1.351, 17.217], [6.786, 2.298, 15.455], [6.888, 9.852, 19.534], [8.556, 5.122, 13.497], [1.684, 10.043, 15.71], [4.858, 10.195, 12.903], [1.729, 1.199, 18.311], [4.031, 0.203, 11.432], [9.046, 6.472, 14.632], [7.141, 3.644, 16.577], [4.646, 1.97, 19.842], [8.027, 10.78, 18.71], [3.25, 4.818, 14.848], [2.426, 3.725, 17.605], [7.318, 3.82, 12.399], [2.125, 3.95, 15.908], [1.939, 0.741, 14.387], [5.789, 3.747, 17.64], [7.61, 4.501, 19.746]]}, "run_times": ["melt and quench of 2 cells with the learned potential PET-MAD, 64 runs (168 atoms): 2,478 to 6,967 s each on 4 vCPUs (AMD EPYC, Intel Xeon).", "r²SCAN relaxation, 127 runs (168 atoms): 91 to 1,007 s each on 16 vCPUs (AMD EPYC, Intel Xeon).", "HSE06 single point, 4 runs (168 atoms): 656 to 1,028 s each on 16 vCPUs (AMD EPYC, Intel Xeon)."]}